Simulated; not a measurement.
{"formula": "MgZrNi2Sb2", "space_group": "I-42d", "property": "lattice thermal conductivity", "of": {"temperature_K": 600}, "method": {"name": "the phonons' Boltzmann equation with three-phonon, four-phonon and isotope scattering, and wave-like tunnelling between branches, on forces from r²SCAN", "program": "The DFT code, phono3py 4.13 and FourPhonon 1.3, with our own scripts for the force constants", "known_error": "In our test of r²SCAN near 300 K on 44 crystals that are bonded in three dimensions, it lay typically 13% above single crystals' measured values and 50% above polycrystals', and one in ten was off by a factor of 2."}, "notes": ["The crystal is taken as perfectly ordered, and any mixing of its elements on one kind of site, as in a solid solution, would usually lower the conductivity, and greatly if their masses differ widely.", "The conductivity is a mean over directions, for the perfect lattice as it is at 0 K, whether or not that survives to this temperature.", "The force constants were fitted to the forces in 118 randomly displaced supercells, with Born charges found by perturbation theory with r²SCAN.", "The strongest bonds set the cubic forces' share, which says little of a loosely held atom.", "The carriers' medians are weighted by the heat that each mode carries, and that of the free path needn't be the product of the other two. These medians follow whichever modes still carry the heat, so more scattering can raise them.", "Branches are counted from the lowest at each wavevector.", "The phonons' mesh has 810 wavevectors, and a listed mode's share of the heat is that of all its equivalent wavevectors together. The modes nearest Γ also stand for the longer waves that the mesh misses, so their shares, and those of the lowest frequencies, depend on the mesh.", "Tunnelling between branches is in the conductivity, and is left out of the shares of the heat and of the medians.", "Wavevectors q are in the reciprocal axes of the conventional cell.", "The values leave out spin–orbit coupling."], "caution": "The crystal's structure or ground state is in some doubt; see the notes after the results.", "values": {"conductivity_W_per_m_K": 4.1, "conductivity_by_axis_W_per_m_K": {"a": 4.2, "b": 4.2, "c": 3.9}, "isotopically_pure_conductivity_W_per_m_K": 4.1, "conductivity_in_100_nm_grains_W_per_m_K": 3.0, "conductivity_by_axis_within_one_100_nm_grain_W_per_m_K": {"a": 3.1, "b": 3.1, "c": 2.9}, "frequency_below_which_heat_is_carried_in_100_nm_grains_cm-1": {"50%": 78, "90%": 148}, "percent_of_heat_by_the_lowest_three_branches_in_100_nm_grains": 71, "lattice_thermal_diffusivity_mm2_per_s": 1.9, "isochoric_heat_capacity_MJ_per_m3_K": 2.18, "heat_carriers": {"median_free_path_nm": 22, "median_speed_km_per_s": 2.9, "median_lifetime_ps": 6.4, "percent_of_heat_capacity_that_carries_half_the_heat": 1.1}, "frequency_below_which_heat_is_carried_cm-1": {"50%": 68, "90%": 138}, "percent_of_heat_by_frequency_cm-1": {"0 to 20": 5, "20 to 40": 21, "40 to 60": 18, "60 to 80": 18, "80 to 100": 16, "100 to 120": 7, "120 to 140": 5, "140 to 160": 3, "160 to 180": 3, "over 180": 3}, "percent_of_heat_by_branch": {"1": 21, "2": 26, "3": 31, "4": 3, "5": 2, "6": 1, "7 to 36": 16}, "modes_that_carry_the_most_heat": [{"branch": 3, "at": "q = (1/9, 0, 0)", "equivalent_wavevectors": 4, "frequency_cm-1": 33, "speed_km_per_s": 5.4, "lifetime_ps": 38, "percent_of_heat": 5.1}, {"branch": 3, "at": "q = (1/9, 0, 1/5)", "equivalent_wavevectors": 8, "frequency_cm-1": 44, "speed_km_per_s": 5.2, "lifetime_ps": 18, "percent_of_heat": 3.5}, {"branch": 2, "at": "q = (1/9, 0, 1/5)", "equivalent_wavevectors": 8, "frequency_cm-1": 27, "speed_km_per_s": 3.2, "lifetime_ps": 36, "percent_of_heat": 2.8}, {"branch": 3, "at": "q = (0, 0, 1/5)", "equivalent_wavevectors": 2, "frequency_cm-1": 30, "speed_km_per_s": 5.4, "lifetime_ps": 45, "percent_of_heat": 2.6}, {"branch": 2, "at": "q = (1/9, 0, 0)", "equivalent_wavevectors": 4, "frequency_cm-1": 19, "speed_km_per_s": 3.0, "lifetime_ps": 44, "percent_of_heat": 1.9}, {"branch": 3, "at": "q = (2/9, 1/9, 1/5)", "equivalent_wavevectors": 16, "frequency_cm-1": 76, "speed_km_per_s": 4.7, "lifetime_ps": 7.3, "percent_of_heat": 1.8}, {"branch": 3, "at": "q = (1/9, 1/9, 1/5)", "equivalent_wavevectors": 8, "frequency_cm-1": 54, "speed_km_per_s": 5.1, "lifetime_ps": 10, "percent_of_heat": 1.8}, {"branch": 1, "at": "q = (1/9, 0, 1/5)", "equivalent_wavevectors": 8, "frequency_cm-1": 25, "speed_km_per_s": 3.0, "lifetime_ps": 26, "percent_of_heat": 1.8}], "heat_capacity_weighted_anharmonic_linewidth_percent_of_frequency": 1.6, "cubic_forces_at_classical_thermal_displacements_percent_of_harmonic": 19, "four_phonon_percent_of_heat_carrying_phonons_scattering": 7, "tunnelling_percent_of_conductivity": 7}, "structure": {"cell": {"a": 6.079, "c": 12.156}, "sites": [["Mg", "4a", 0, 0, 0], ["Zr", "4b", 0, 0, 0.5], ["Ni", "8d", 0.261, 0.25, 0.125], ["Sb", "8c", 0, 0, 0.2457]], "relaxed_in": "r²SCAN", "starting_structure": "a calculated one from the Open Quantum Materials Database"}, "ground_state": {"method": "r²SCAN", "program": "dft", "energy_above_hull_meV_per_atom": 0, "magnetic_order": "none"}, "notes_on_the_results": {"notes": ["The conductivity would be 8% higher without four-phonon scattering, and unchanged in the relaxation-time approximation.", "Our own correction for the longest sound waves, which phono3py's mesh samples poorly, gives 11% of the conductivity.", "The grains' walls are taken to scatter every phonon. The conductivity in grains includes 0.27 W/(m K) of tunnelling, which was calculated again with the walls' scattering added to the modes' widths. The values by axis within one grain include tunnelling.", "Tunnelling isn't calculated again for the mean values without four-phonon scattering and with one isotope of each element, but is held at 0.27 W/(m K).", "By the fitted force constants, the lowest optical mode at Γ is 110 cm⁻¹, moving the atoms mostly perpendicular to c, with 79% of its kinetic energy on Sb and 10% on Zr; and the lowest mode of the waves that double the cell, at the zone-boundary point q = (0, 0, 1), is 74 cm⁻¹, moving the atoms mostly perpendicular to c, with 57% of its kinetic energy on Sb, 21% on Ni and 16% on Zr. A mode can be low because its atoms are heavy, so these shares needn't show which atom is held most loosely.", "A separate calculation of its harmonic spectrum, by frozen waves, found no imaginary mode at its own wavevectors.", "The remaining notes are on the crystal's structure and ground state.", "Without spin–orbit coupling, a narrow gap in r²SCAN of a compound of Sb, Te, Hg or Tl can be too wide as well as too narrow."]}, "run_times": {"this_property": ["Drawing of randomly displaced supercells: 2 s on 4 vCPUs (AMD EPYC).", "r²SCAN single point, 122 runs: from 20 s (36 atoms, 32 k-points) to 2.2 min (60 atoms, 60 k-points) on 16 vCPUs, summing to 86 min.", "r²SCAN DFPT permittivity and Born charges with their ground state (12 atoms, 200 k-points, further k-points of its own for the field's response): 70 s on 16 vCPUs (AMD EPYC).", "phono3py and FourPhonon, phonon Boltzmann transport with three-phonon scattering and randomly sampled four-phonon processes, after a fit of force constants to given forces (12 atoms, 810 three-phonon q-points): 3.6 min on 16 vCPUs (AMD EPYC).", "Together these used 24 vCPU-hours."]}}